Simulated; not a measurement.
{"formula": "K2YScS4", "space_group": "P2/m", "property": "Bader charges", "method": {"name": "r²SCAN, with Bader's analysis of the density", "program": "our DFT code", "known_error": "In our tests on over 100 crystals, our DFT code's and VASP's mean charges of an element differed by 0.01 e in the median, and by about 0.3 e at most, in perchlorates, where our DFT code's match a calculation with all the electrons."}, "notes": ["A Bader charge is not an oxidation state: in a salt it's usually smaller, and in an alloy it also counts how the atoms share the space.", "Our own script averages the atoms' charges, and gives any maximum of the density on a bond between two like atoms of a non-metal or metalloid to those atoms.", "The remaining notes are on the crystal's structure and ground state.", "The gap in r²SCAN is typically 20 to 30% too narrow, by our tests."], "values": {"mean_charges_e": {"K": 0.8, "Y": 2.03, "Sc": 1.91, "S": -1.39}, "mean_basin_volumes_Å3": {"K": 20.7, "Y": 14.3, "Sc": 10.6, "S": 32.4}}, "structure": {"cell": {"a": 6.819, "b": 3.937, "c": 7.634, "beta": 107.31}, "sites": [["K", "1a", 0, 0, 0], ["K", "1e", 0.5, 0.5, 0], ["Y", "1f", 0, 0.5, 0.5], ["Sc", "1g", 0.5, 0, 0.5], ["S", "2m", 0.2449, 0, 0.7003], ["S", "2n", 0.2789, 0.5, 0.3047]], "relaxed_in": "r²SCAN", "starting_structure": "a calculated one from the Alexandria database"}, "ground_state": {"method": "r²SCAN", "program": "our DFT code", "energy_above_hull_meV_per_atom": 12, "magnetic_order": "none"}, "run_times": {"this_property": ["Our DFT code, r²SCAN single point with Bader charges (8 atoms, 200 k-points): 19 s on 4 vCPUs (Intel Xeon)."]}}